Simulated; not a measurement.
{"series": "Loss of X from AlFX2 as a radical, in the gas", "what_changes": "the ligand X", "about": "These values are gathered from the members' own records, and the series may have further members that aren't given here. A pair of members is compared in the methods that have both. The methods disagree on it if two put it in opposite orders, each by more than any stated margin, and it's otherwise too close to tell if one is within that margin. Signs are counted likewise. A percentage is null where the mean size is within the margin. Agreement between methods doesn't show that they're right.", "quantities": [{"quantity": "the reaction's enthalpy at 298 K, in kJ/mol", "methods_and_checks": ["Single points, in Gaussian bases, on PBE0-D3(BJ) structures, with shared vibrational and spin–orbit terms. CCSD(T) is in a triple-zeta basis, with MP2's correction to quadruple zeta. A member may never have been made. The check that follows covers only the members that are marked as within it. On 36 measured main-group bond enthalpies (nearly all to H, halogens or alkyls, and none of them to Ga or In), ωB97M-V is off by a mean of 10 kJ/mol (3.1%), and passes the marks that were set beforehand."], "members": [{"member": "AlH2F (X = H)", "ωB97M-V": 358.6, "PBE0-D3(BJ)": 332.9, "r²SCAN-D4": 336.4, "ωB97M(2)": 354.5, "CCSD(T)": 355.8}, {"member": "AlMe2F (X = Me)", "ωB97M-V": 357.6, "PBE0-D3(BJ)": 334.9, "r²SCAN-D4": 322.5, "ωB97M(2)": 352.5, "CCSD(T)": 347.1}, {"member": "AlFCl2 (X = Cl)", "ωB97M-V": 490.0, "PBE0-D3(BJ)": 470.5, "r²SCAN-D4": 475.8, "ωB97M(2)": 479.2, "CCSD(T)": 481.4}, {"member": "AlF(OH)2 (X = OH, hydroxo)", "ωB97M-V": 538.9, "PBE0-D3(BJ)": 511.0, "r²SCAN-D4": 514.3, "ωB97M(2)": 531.7, "CCSD(T)": 537.7}], "agreement": {"margin": 4.0, "all methods": {"on_each_member's_sign": {"agree": 4, "disagree": 0}, "on_each_pair's_order": {"agree": 5, "disagree": 0, "too_close_to_tell": 1}}, "PBE0-D3(BJ) against ωB97M-V": {"on_each_member's_sign": {"agree": 4, "disagree": 0}, "on_each_pair's_order": {"agree": 5, "disagree": 0, "too_close_to_tell": 1}, "mean_difference": -24.0, "mean_absolute_difference_as_percent_of_the_mean_size": 5.5, "mean_absolute_difference_in_changes_between_members_as_percent_of_their_mean_size": 4.2}, "r²SCAN-D4 against ωB97M-V": {"on_each_member's_sign": {"agree": 4, "disagree": 0}, "on_each_pair's_order": {"agree": 5, "disagree": 0, "too_close_to_tell": 1}, "mean_difference": -24.0, "mean_absolute_difference_as_percent_of_the_mean_size": 5.5, "mean_absolute_difference_in_changes_between_members_as_percent_of_their_mean_size": 9.6}, "ωB97M(2) against ωB97M-V": {"on_each_member's_sign": {"agree": 4, "disagree": 0}, "on_each_pair's_order": {"agree": 5, "disagree": 0, "too_close_to_tell": 1}, "mean_difference": -6.8, "mean_absolute_difference_as_percent_of_the_mean_size": 1.6, "mean_absolute_difference_in_changes_between_members_as_percent_of_their_mean_size": 3.3}, "CCSD(T) against ωB97M-V": {"on_each_member's_sign": {"agree": 4, "disagree": 0}, "on_each_pair's_order": {"agree": 5, "disagree": 0, "too_close_to_tell": 1}, "mean_difference": -5.77, "mean_absolute_difference_as_percent_of_the_mean_size": 1.3, "mean_absolute_difference_in_changes_between_members_as_percent_of_their_mean_size": 5.0}}}, {"quantity": "the length of the bond that breaks, in Å", "methods_and_checks": ["Relaxed in PBE0-D3(BJ), in the DFT code. On 33 measured gas-phase bond lengths, PBE0-D3(BJ) is off by a mean of 0.009 Å (0.5%), and passes the marks that were set beforehand."], "members": [{"member": "AlH2F (X = H)", "PBE0-D3(BJ)": 1.574}, {"member": "AlMe2F (X = Me)", "PBE0-D3(BJ)": 1.942}, {"member": "AlFCl2 (X = Cl)", "PBE0-D3(BJ)": 2.064}, {"member": "AlF(OH)2 (X = OH, hydroxo)", "PBE0-D3(BJ)": 1.682}]}]}